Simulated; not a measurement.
{"formula": "CaPd4ZnGa2", "space_group": "R-3m", "property": "orbital make-up of the electronic states", "method": {"name": "r²SCAN, with Löwdin's projections of the states", "program": "our DFT code", "known_error": "In our tests on 61 crystals, our DFT code and VASP agreed within 0.05 eV on a centre and 1 point on a share nine times in ten, but another choice of orbitals often changes a share by 10 to 60% of itself, and typically moves a centre by 0.1 eV, or by 0.3 for an early metal's d and 0.7 for a metal's p."}, "notes": ["Our DFT code projects the states on free atoms' orbitals, made orthogonal by Löwdin's method, and our own script averages over energy, so counts and shares are approximate.", "A shell's centre is the mean energy of the middle 80% of its filled states, over all its element's atoms, and its marks are the means around their 10% and 90% points. Its count includes its share of the bonds, so a formally empty shell has one too.", "In our tests against measurement (in arXiv:1505.05245 and arXiv:2007.11150), r²SCAN put the d states of Zn and Cd 1.6 to 3.2 eV too high.", "Energies are from the Fermi level, and states are counted down to −12 eV, or −17 for Zn 3d, Ga 4s and Ga 4p. A shell may have gaps between its marks, so its centre is a mean and needn't be a level. Weight in a distant band can pull a mark far out, and the centre too.", "Densities of states are of both spins, and are converged to about 5%, except beside narrow peaks and in dips. Those at the Fermi level are averaged over about 0.1 eV, so beside a steep edge they take in its tail.", "The rest of the states lies in shells that aren't named, such as most elements' outer s, or in no orbital, as between the atoms. Most metals' empty p shells aren't projected on, so their neighbours' counts and shares take in part of that weight.", "The empty d shell of Ca is projected on for the shares, and not for the counts.", "The d shell of Ca is wide enough to take in part of the neighbours' states, so its weight at the Fermi level can be too high."], "structure": {"cell": {"a": 4.305, "c": 25.128}, "sites": [["Ca", "3a", 0, 0, 0], ["Pd", "6c", 0, 0, 0.131], ["Pd", "6c", 0, 0, 0.4026], ["Zn", "3b", 0, 0, 0.5], ["Ga", "6c", 0, 0, 0.2411]], "relaxed_in": "r²SCAN", "starting_structure": "a calculated one from the Alexandria database"}, "values": {"filled_shells": {"Pd 4d": {"electrons_per_atom": 9.4, "centre_eV": -3.32, "lower_mark_eV": -5.0, "upper_mark_eV": -2.0}, "Zn 3d": {"electrons_per_atom": 10.0, "centre_eV": -7.55, "lower_mark_eV": -7.9, "upper_mark_eV": -6.5}, "Ga 4s": {"electrons_per_atom": 1.3, "centre_eV": -6.86, "lower_mark_eV": -8.6, "upper_mark_eV": -1.8}, "Ga 4p": {"electrons_per_atom": 2.4, "centre_eV": -3.17, "lower_mark_eV": -6.1, "upper_mark_eV": -0.4}}, "states_at_the_fermi_level_per_eV_per_atom": 0.36, "mean_states_per_eV_per_atom_in_ranges_from_the_fermi_level": {"−1.5 to 0 eV": 0.34, "−0.3 to 0 eV": 0.4, "0 to 0.3 eV": 0.33, "0 to 1.5 eV": 0.36}, "shares_at_the_fermi_level_percent": {"Ga 4p": 33, "Pd 4d": 29, "Ca 3d": 11, "Ga 4s": 5, "the rest": 22}, "states_at_the_fermi_level_per_eV_per_atom_of_its_element": {"Ca 3d": 0.32, "Pd 4d": 0.2, "Zn 3d": 0.009, "Ga 4s": 0.074, "Ga 4p": 0.46}}, "ground_state": {"method": "r²SCAN", "program": "our DFT code", "energy_above_hull_meV_per_atom": 108, "magnetic_order": "none"}, "notes_on_the_results": {"notes": ["Within 1.5 eV of the Fermi level the density of states, per eV and atom and averaged over about 0.1 eV, is highest (0.48) at −0.35 eV. Within 1.5 eV of the Fermi level it is lowest (0.26) at −0.75 eV."]}, "run_times": {"this_property": ["Our DFT code, r²SCAN single point with density of states, 2 runs (8 atoms, 10×10×10 k-mesh, 18×18×18 k-mesh for the density of states): 29 to 38 s each on 16 vCPUs (AMD EPYC).", "Of these, the runs added for the analysis of the shells (methods run: r²SCAN) used 10 vCPU-minutes.", "Of these, the runs added for the analysis of the Fermi level (methods run: r²SCAN) used 7.7 vCPU-minutes.", "A calculation may also rest on runs that weren't added for it."]}}